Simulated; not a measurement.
{"fragment": "Mo(NH3)F3", "formula": "MoH3NF3", "face": "β-Mo₂N(001)", "about": "Part of a network of reactions for the thermal atomic layer deposition of Mo2N on itself. The slab was cut from the crystal at rev-vdW-DF2's lattice (a = 4.244, c = 7.987 Å), and is 10.3 Å thick, with its lowest 67% of atoms held and Mo and N outermost. In rev-vdW-DF2 it had the lowest surface energy of 12 endings with the film's own formula, of 8 low-index faces that aren't polar, each in its smallest cell. In rev-vdW-DF2's tests of this slab with Cl, CO and an adatom, a finer k-mesh than the energies' moved an energy of adsorption by up to 0.03 eV (1.3%), a wider cell (where the site was the same) by 0.01 eV (0.4%), and more held layers by 0.01 eV (0.6%), where the percentages are of those energies' mean size. In rev-vdW-DF2 3.5% of the bulk crystal's phonon modes are imaginary, down to 125i cm⁻¹, so it may distort, though this slab didn't. By that functional's static energies this ending would take up more N wherever the film is stable, so a lone fragment here binds to a face that would probably be partly covered. Vibrations are taken on a rigid slab, so by the reduced mass the stretch of a bond to one of its N, other than H's, can be a quarter or more too low. The film is taken to be this form of the crystal, though it may grow in another, or be amorphous.", "method": "Plane-wave PAW DFT. rev-vdW-DF2 made the structures and vibrations, from starts that learned potentials proposed, and r²SCAN+rVV10, optB88-vdW and RPBE are single points on those structures. optB88-vdW is close kin to rev-vdW-DF2, so their agreement shows little, and RPBE has no dispersion, so it binds large fragments too weakly. A star marks what is adsorbed. Each fragment is alone in its cell on a clean face, where a film that grows is crowded and rough. Energies are electronic, with no zero-point energy unless they say so. The slab is Mo72N36, with its lowest 72 atoms held, in a cell of 1.08 nm² by 27.5 Å, with a dipole correction. Its k-mesh is 2×2 shifted for structures and 3×3 shifted for energies, which are extrapolated from a Gaussian smearing of 0.2 eV. Each energy had a search for lower electronic states. rev-vdW-DF2's also tested for a magnet, and the other methods have spin only where it found one. Free molecules and solids were relaxed in rev-vdW-DF2 too, in cells and meshes of their own, and each method has one cutoff for them and the slab. Atoms count as bonded within 1.22 times the sum of their covalent radii plus 0.1 Å, and hollows of different stacking aren't told apart. Wavenumbers are with the slab held still, so by the reduced mass the stretch of a bond to one of its atoms is too low, by up to about half where that atom is much the lighter.", "search": "The learned potential PET-MAD relaxed 112 starts, which were made by docking it at random sites. It then tried 96 changes to the lowest. Another learned potential relaxed 144 more starts. DFT relaxed 3 of the proposed structures.", "known_errors": ["Against 9 binding energies of H, O and small molecules on Ru, Rh and Ir, derived from measurements, the mean absolute error was 0.33 eV (29% of the mean size) in rev-vdW-DF2, 0.49 (43%) in r²SCAN+rVV10, 0.33 (29%) in optB88-vdW and 0.29 (25%) in RPBE. In rev-vdW-DF2, all of them were too strong. RPBE's error is mostly that of NH₃ and two alkanes, which it binds too weakly or not at all. In rev-vdW-DF2, 7 differences between them of over 0.2 eV (0.61 on average) were 25% off, and 100% had the right sign. So rev-vdW-DF2 missed our pass mark (0.2 eV and 25%, with differences under 50% off and 85% right in sign). Trends between faces are barely tested. No measured case had a halogen, a precursor or a large ligand, or was on Mo or a compound.", "In all 26 whole reactions that were checked against tabulated enthalpies (of metal halides, carbonyls and RuO₄), all four methods put the way from the gaseous precursor to the film too far uphill, by a mean 1.6 to 1.9 eV a molecule (47% to 57% of the mean size). Their spread doesn't show this error, and how it's shared among the steps is unknown.", "A random 75 early fragments were searched again, about three times as hard and from another seed. In rev-vdW-DF2 that found a state over 0.1 eV lower (3% of a mean formation energy) in 6 of them, by at most 0.8 eV. The larger ones among them had had about 50 to 65 starts on PET-MAD, where later ones have 112."], "first_starts_that_became_something_else_on_PET-MAD": {"Mo(NH3)F2* + F*": 9, "MoF3* + NH3*": 2}, "formation_energy_eV": {"reaction": "Mo(solid) + 3 HF(g) + NH3(g) → Mo(NH3)F3* + 1.5 H2(g)", "rev-vdW-DF2": -4.44, "r²SCAN+rVV10": -5.07, "optB88-vdW": -4.81, "RPBE": -3.05, "range": "2.02 eV, 47% of their mean size (0.63 eV without RPBE)", "signs": "agree"}, "in_rev-vdW-DF2": {"bonded": "Mo to 4 Mo; F to 1 Mo (×3)", "bonds_to_the_slab_Å": {"Mo1–Mo(s)": [2.31, 2.75, 2.76, 2.99], "F2–Mo(s)": [2.12], "F3–Mo(s)": [2.12], "F4–Mo(s)": [2.04]}, "own_bonds_Å": {"Mo1–F2": 2.05, "Mo1–F3": 2.05, "Mo1–F4": 2.38, "Mo1–N5": 2.25, "N5–H6": 1.02, "N5–H7": 1.02, "N5–H8": 1.02}, "bader_charge_e": -0.88, "bader_charges_e": {"Mo1": 1.09, "F2": -0.7, "F3": -0.69, "F4": -0.71, "N5": -1.04, "H6": 0.39, "H7": 0.39, "H8": 0.39}, "work_function_eV": {"clean": 4.15, "with_it": 3.29}, "d_band_centre_of_the_bonded_atoms_when_clean_eV": -0.3, "largest_move_of_a_slab_atom_Å": 0.26, "wavenumbers_cm-1": "44 59 89 131 139 168 178 188 195 225 329 333 368 400 444 464 545 606 1144 1586 1601 3342 3454 3455", "poses_and_their_eV_above_it_on_the_structures_mesh": [["Mo to 4 Mo; F to 1 Mo (×3)", 0.0], ["Mo to 4 Mo; F to 1 Mo (×3)", 0.13], ["Mo to 4 Mo; F to 1 Mo (×3)", 0.52]], "structure_Å": "Mo1 0.00 0.00 1.49; F2 1.28 -1.56 1.87; F3 -1.56 1.28 1.87; F4 -1.67 -1.65 1.81; N5 0.58 0.57 3.59; H6 -0.23 0.91 4.13; H7 1.00 -0.22 4.09; H8 1.26 1.33 3.54; Mo(s) 1.18 1.18 -0.11; Mo(s) -1.74 -1.72 -0.23; Mo(s) 1.22 -1.76 -0.24; Mo(s) -1.75 1.23 -0.24"}, "run_times": ["a search for a fragment's poses with the learned potential PET-MAD (116 atoms): 1,133 s on 16 vCPUs (AMD EPYC).", "relaxations with a learned potential, and not DFT (116 atoms): 28 s on one shared H100.", "rev-vdW-DF2 relaxation of a slab, 4 runs (108 to 116 atoms): 56 to 1,692 s each on 16 vCPUs (AMD EPYC, Intel Xeon).", "rev-vdW-DF2 single point on a slab, with a search for lower electronic states, 3 runs (108 to 116 atoms): 31 to 1,487 s each on 16 vCPUs (AMD EPYC, Intel Xeon).", "r²SCAN+rVV10 single point on a slab, with a search for lower electronic states, 2 runs (108 to 116 atoms): 199 to 227 s each on 16 vCPUs (AMD EPYC).", "optB88-vdW single point on a slab, with a search for lower electronic states, 2 runs (108 to 116 atoms): 95 to 111 s each on 16 vCPUs (AMD EPYC, Intel Xeon).", "RPBE single point on a slab, with a search for lower electronic states, 2 runs (108 to 116 atoms): 80 to 122 s each on 16 vCPUs (AMD EPYC, Intel Xeon).", "rev-vdW-DF2 force constants of an adsorbate by finite differences in the DFT code, 2 runs (116 atoms): 863 to 962 s each on 16 vCPUs (Intel Xeon)."]}